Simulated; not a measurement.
{"formula": "C12H12Cl3FN4O3S", "space_group": "P1", "property": "electric field gradients and quadrupole couplings", "method": {"name": "r²SCAN+rVV10", "program": "dft", "known_error": "In our tests on 74 crystals, 83 quadrupole couplings of various elements lay typically 10% from the measured ones, and within 25% four times in five, though small ones can be far off."}, "notes": ["The gradients are for atoms at rest. Vzz is the tensor's principal value of largest size. A coupling is the size of eQVzz/h, for the isotope's tabulated quadrupole moment Q (Stone, IAEA, INDC(NDS)-0833, 2021). A site's number counts its element's sites in the structure's order.", "Our tests had no ²H, and no ¹⁴N in a molecule. Where water or a CH₃, NH₃ or NH₄ group turns, a measured coupling is an average, and can be far smaller.", "The remaining notes are on the crystal's structure and ground state.", "In a crystal of molecules, the gap in r²SCAN+rVV10 was typically 35 to 45% narrower than by G₀W₀ in our tests."], "caution": "Some of these results are doubtful; see the notes after them.", "structure": {"cell": {"a": 7.49, "b": 8.109, "c": 13.691, "alpha": 73.94, "beta": 88.45, "gamma": 90.67}, "sites": [["C", "1a", 0, 0, 0], ["C", "1a", 0.0052, 0.4585, 0.8247], ["C", "1a", 0.0264, 0.3754, 0.1951], ["C", "1a", 0.0528, 0.1402, 0.9137], ["C", "1a", 0.1424, 0.0142, 0.7722], ["C", "1a", 0.1841, 0.1165, 0.8364], ["C", "1a", 0.2669, -0.0022, 0.6978], ["C", "1a", 0.2882, 0.7096, 0.2521], ["C", "1a", 0.3505, 0.1996, 0.8253], ["C", "1a", 0.3783, 0.4401, 0.5055], ["C", "1a", 0.4334, 0.0788, 0.6876], ["C", "1a", 0.4372, 0.5494, 0.5604], ["C", "1a", 0.4725, 0.1795, 0.7516], ["C", "1a", 0.493, 0.3908, 0.4368], ["C", "1a", 0.5518, 0.8291, 0.9745], ["C", "1a", 0.6113, 0.6127, 0.544], ["C", "1a", 0.668, 0.4573, 0.4201], ["C", "1a", 0.7256, 0.5703, 0.4738], ["C", "1a", 0.7914, 0.4182, 0.3436], ["C", "1a", 0.8064, 0.1703, 0.0599], ["C", "1a", 0.8376, 0.5521, 0.2527], ["C", "1a", 0.8449, 0.1055, 0.4401], ["C", "1a", 0.8725, 0.2646, 0.3537], ["C", "1a", 0.9711, 0.2929, 0.906], ["H", "1a", 0.0629, 0.1331, 0.2933], ["H", "1a", 0.0228, 0.7434, 0.0709], ["H", "1a", 0.1168, 0.5285, 0.846], ["H", "1a", 0.1558, 0.8175, 0.9627], ["H", "1a", 0.1597, 0.7084, 0.2175], ["H", "1a", 0.1869, 0.4478, 0.0688], ["H", "1a", 0.2078, 0.2334, 0.1396], ["H", "1a", 0.2822, 0.6268, 0.3297], ["H", "1a", 0.3922, 0.6687, 0.2071], ["H", "1a", 0.3488, 0.581, 0.616], ["H", "1a", 0.3841, 0.2798, 0.874], ["H", "1a", 0.4664, 0.8772, 0.026], ["H", "1a", 0.529, 0.0657, 0.6297], ["H", "1a", 0.5361, 0.9039, 0.896], ["H", "1a", 0.6246, 0.3087, 0.1165], ["H", "1a", 0.641, 0.0923, 0.1845], ["H", "1a", 0.6909, 0.8322, 0.9948], ["H", "1a", 0.6826, 0.7376, 0.2872], ["H", "1a", 0.7377, 0.0263, 0.4221], ["H", "1a", 0.7656, 0.4124, 0.9616], ["H", "1a", 0.8093, 0.8059, 0.1757], ["H", "1a", 0.8613, 0.6212, 0.4623], ["H", "1a", 0.886, 0.5369, 0.8163], ["H", "1a", 0.9681, 0.0327, 0.4528], ["O", "1a", 0.1951, 0.958, 0.3259], ["O", "1a", 0.3046, 0.612, 0.9573], ["O", "1a", 0.3174, 0.0315, 0.152], ["O", "1a", 0.5139, 0.9241, 0.2939], ["O", "1a", 0.5221, 0.5165, 0.0899], ["O", "1a", 0.612, 0.5607, 0.9118], ["N", "1a", 0.0664, 0.845, 0.0123], ["N", "1a", 0.1418, 0.347, 0.127], ["N", "1a", 0.69, 0.1949, 0.1287], ["N", "1a", 0.7715, 0.7078, 0.2379], ["N", "1a", 0.8474, 0.3059, 0.9776], ["N", "1a", 0.8816, 0.0188, 0.0714], ["N", "1a", 0.9496, 0.527, 0.18], ["N", "1a", 0.9893, 0.2447, 0.2805], ["S", "1a", 0.3321, 0.9212, 0.2563], ["S", "1a", 0.4935, 0.6137, 0.9844], ["Cl", "1a", 0.1589, 0.3682, 0.5224], ["Cl", "1a", 0.2132, 0.884, 0.6133], ["Cl", "1a", 0.4206, 0.2467, 0.3745], ["Cl", "1a", 0.6789, 0.2808, 0.7387], ["Cl", "1a", 0.691, 0.7416, 0.6155], ["Cl", "1a", 0.936, 0.914, 0.7819], ["F", "1a", 0.0472, 0.4305, 0.7315], ["F", "1a", 0.7968, 0.1458, 0.529]], "relaxed_in": "r²SCAN+rVV10", "starting_structure": "a measured one from the Crystallography Open Database"}, "values": {"sites": {"C1": {"Vzz_1e21_V_per_m2": 3.18, "asymmetry": 0.38}, "C2": {"Vzz_1e21_V_per_m2": 5.24, "asymmetry": 0.41}, "C3": {"Vzz_1e21_V_per_m2": 2.24, "asymmetry": 0.82}, "C4": {"Vzz_1e21_V_per_m2": -0.44, "asymmetry": 0.85}, "C5": {"Vzz_1e21_V_per_m2": 2.81, "asymmetry": 0.86}, "C6": {"Vzz_1e21_V_per_m2": 1.78, "asymmetry": 0.61}, "C7": {"Vzz_1e21_V_per_m2": -2.95, "asymmetry": 0.74}, "C8": {"Vzz_1e21_V_per_m2": 1.73, "asymmetry": 0.12}, "C9": {"Vzz_1e21_V_per_m2": 2.16, "asymmetry": 0.15}, "C10": {"Vzz_1e21_V_per_m2": -2.91, "asymmetry": 0.85}, "C11": {"Vzz_1e21_V_per_m2": 2.18, "asymmetry": 0.36}, "C12": {"Vzz_1e21_V_per_m2": 2.18, "asymmetry": 0.35}, "C13": {"Vzz_1e21_V_per_m2": -3.32, "asymmetry": 0.56}, "C14": {"Vzz_1e21_V_per_m2": 2.58, "asymmetry": 0.96}, "C15": {"Vzz_1e21_V_per_m2": 1.7, "asymmetry": 0.02}, "C16": {"Vzz_1e21_V_per_m2": -3.35, "asymmetry": 0.61}, "C17": {"Vzz_1e21_V_per_m2": 1.73, "asymmetry": 0.65}, "C18": {"Vzz_1e21_V_per_m2": 2.16, "asymmetry": 0.13}, "C19": {"Vzz_1e21_V_per_m2": -0.46, "asymmetry": 0.79}, "C20": {"Vzz_1e21_V_per_m2": 2.26, "asymmetry": 0.81}, "C21": {"Vzz_1e21_V_per_m2": 3.19, "asymmetry": 0.38}, "C22": {"Vzz_1e21_V_per_m2": 5.23, "asymmetry": 0.37}, "C23": {"Vzz_1e21_V_per_m2": -3.01, "asymmetry": 0.84}, "C24": {"Vzz_1e21_V_per_m2": -3.03, "asymmetry": 0.87}, "H1": {"Vzz_1e21_V_per_m2": 2.35, "asymmetry": 0.28, "isotope": "2H", "quadrupole_coupling_size_MHz": 0.162, "highest_NQR_line_MHz": 0.133}, "H2": {"Vzz_1e21_V_per_m2": 3.05, "asymmetry": 0.19, "isotope": "2H", "quadrupole_coupling_size_MHz": 0.211, "highest_NQR_line_MHz": 0.168}, "H3": {"Vzz_1e21_V_per_m2": 2.5, "asymmetry": 0.09, "isotope": "2H", "quadrupole_coupling_size_MHz": 0.173, "highest_NQR_line_MHz": 0.134}, "H4": {"Vzz_1e21_V_per_m2": 3.48, "asymmetry": 0.14, "isotope": "2H", "quadrupole_coupling_size_MHz": 0.24, "highest_NQR_line_MHz": 0.189}, "H5": {"Vzz_1e21_V_per_m2": 2.86, "asymmetry": 0.02, "isotope": "2H", "quadrupole_coupling_size_MHz": 0.198, "highest_NQR_line_MHz": 0.15}, "H6": {"Vzz_1e21_V_per_m2": 3.15, "asymmetry": 0.18, "isotope": "2H", "quadrupole_coupling_size_MHz": 0.218, "highest_NQR_line_MHz": 0.173}, "H7": {"Vzz_1e21_V_per_m2": 2.9, "asymmetry": 0.21, "isotope": "2H", "quadrupole_coupling_size_MHz": 0.2, "highest_NQR_line_MHz": 0.161}, "H8": {"Vzz_1e21_V_per_m2": 2.85, "asymmetry": 0.03, "isotope": "2H", "quadrupole_coupling_size_MHz": 0.197, "highest_NQR_line_MHz": 0.149}, "H9": {"Vzz_1e21_V_per_m2": 2.69, "asymmetry": 0.02, "isotope": "2H", "quadrupole_coupling_size_MHz": 0.186, "highest_NQR_line_MHz": 0.141}, "H10": {"Vzz_1e21_V_per_m2": 2.86, "asymmetry": 0.07, "isotope": "2H", "quadrupole_coupling_size_MHz": 0.198, "highest_NQR_line_MHz": 0.151}, "H11": {"Vzz_1e21_V_per_m2": 2.82, "asymmetry": 0.08, "isotope": "2H", "quadrupole_coupling_size_MHz": 0.195, "highest_NQR_line_MHz": 0.15}, "H12": {"Vzz_1e21_V_per_m2": 2.7, "asymmetry": 0.02, "isotope": "2H", "quadrupole_coupling_size_MHz": 0.186, "highest_NQR_line_MHz": 0.141}, "H13": {"Vzz_1e21_V_per_m2": 2.82, "asymmetry": 0.07, "isotope": "2H", "quadrupole_coupling_size_MHz": 0.195, "highest_NQR_line_MHz": 0.149}, "H14": {"Vzz_1e21_V_per_m2": 2.82, "asymmetry": 0.03, "isotope": "2H", "quadrupole_coupling_size_MHz": 0.195, "highest_NQR_line_MHz": 0.147}, "H15": {"Vzz_1e21_V_per_m2": 2.92, "asymmetry": 0.21, "isotope": "2H", "quadrupole_coupling_size_MHz": 0.202, "highest_NQR_line_MHz": 0.162}, "H16": {"Vzz_1e21_V_per_m2": 3.18, "asymmetry": 0.17, "isotope": "2H", "quadrupole_coupling_size_MHz": 0.22, "highest_NQR_line_MHz": 0.174}, "H17": {"Vzz_1e21_V_per_m2": 2.85, "asymmetry": 0.03, "isotope": "2H", "quadrupole_coupling_size_MHz": 0.197, "highest_NQR_line_MHz": 0.149}, "H18": {"Vzz_1e21_V_per_m2": 3.39, "asymmetry": 0.14, "isotope": "2H", "quadrupole_coupling_size_MHz": 0.234, "highest_NQR_line_MHz": 0.184}, "H19": {"Vzz_1e21_V_per_m2": 2.54, "asymmetry": 0.09, "isotope": "2H", "quadrupole_coupling_size_MHz": 0.175, "highest_NQR_line_MHz": 0.136}, "H20": {"Vzz_1e21_V_per_m2": 2.37, "asymmetry": 0.28, "isotope": "2H", "quadrupole_coupling_size_MHz": 0.164, "highest_NQR_line_MHz": 0.134}, "H21": {"Vzz_1e21_V_per_m2": 2.98, "asymmetry": 0.2, "isotope": "2H", "quadrupole_coupling_size_MHz": 0.206, "highest_NQR_line_MHz": 0.165}, "H22": {"Vzz_1e21_V_per_m2": 2.85, "asymmetry": 0.08, "isotope": "2H", "quadrupole_coupling_size_MHz": 0.197, "highest_NQR_line_MHz": 0.152}, "H23": {"Vzz_1e21_V_per_m2": 2.56, "asymmetry": 0.11, "isotope": "2H", "quadrupole_coupling_size_MHz": 0.177, "highest_NQR_line_MHz": 0.137}, "H24": {"Vzz_1e21_V_per_m2": 2.57, "asymmetry": 0.1, "isotope": "2H", "quadrupole_coupling_size_MHz": 0.178, "highest_NQR_line_MHz": 0.138}, "O1": {"Vzz_1e21_V_per_m2": 12.6, "asymmetry": 0.14, "isotope": "17O", "quadrupole_coupling_size_MHz": 7.79, "highest_NQR_line_MHz": 2.33}, "O2": {"Vzz_1e21_V_per_m2": 12.4, "asymmetry": 0.13, "isotope": "17O", "quadrupole_coupling_size_MHz": 7.68, "highest_NQR_line_MHz": 2.29}, "O3": {"Vzz_1e21_V_per_m2": 12.4, "asymmetry": 0.19, "isotope": "17O", "quadrupole_coupling_size_MHz": 7.66, "highest_NQR_line_MHz": 2.28}, "O4": {"Vzz_1e21_V_per_m2": 12.4, "asymmetry": 0.11, "isotope": "17O", "quadrupole_coupling_size_MHz": 7.69, "highest_NQR_line_MHz": 2.3}, "O5": {"Vzz_1e21_V_per_m2": 12.3, "asymmetry": 0.15, "isotope": "17O", "quadrupole_coupling_size_MHz": 7.64, "highest_NQR_line_MHz": 2.28}, "O6": {"Vzz_1e21_V_per_m2": 12.3, "asymmetry": 0.08, "isotope": "17O", "quadrupole_coupling_size_MHz": 7.64, "highest_NQR_line_MHz": 2.29}, "N1": {"Vzz_1e21_V_per_m2": -6.51, "asymmetry": 0.35, "isotope": "14N", "quadrupole_coupling_size_MHz": 3.22, "highest_NQR_line_MHz": 2.69}, "N2": {"Vzz_1e21_V_per_m2": -6.76, "asymmetry": 0.49, "isotope": "14N", "quadrupole_coupling_size_MHz": 3.34, "highest_NQR_line_MHz": 2.92}, "N3": {"Vzz_1e21_V_per_m2": -6.69, "asymmetry": 0.5, "isotope": "14N", "quadrupole_coupling_size_MHz": 3.31, "highest_NQR_line_MHz": 2.89}, "N4": {"Vzz_1e21_V_per_m2": -6.08, "asymmetry": 0.42, "isotope": "14N", "quadrupole_coupling_size_MHz": 3.0, "highest_NQR_line_MHz": 2.57}, "N5": {"Vzz_1e21_V_per_m2": -5.74, "asymmetry": 0.6, "isotope": "14N", "quadrupole_coupling_size_MHz": 2.83, "highest_NQR_line_MHz": 2.55}, "N6": {"Vzz_1e21_V_per_m2": -6.15, "asymmetry": 0.91, "isotope": "14N", "quadrupole_coupling_size_MHz": 3.04, "highest_NQR_line_MHz": 2.97}, "N7": {"Vzz_1e21_V_per_m2": -6.06, "asymmetry": 0.94, "isotope": "14N", "quadrupole_coupling_size_MHz": 3.0, "highest_NQR_line_MHz": 2.95}, "N8": {"Vzz_1e21_V_per_m2": -5.81, "asymmetry": 0.57, "isotope": "14N", "quadrupole_coupling_size_MHz": 2.87, "highest_NQR_line_MHz": 2.57}, "S1": {"Vzz_1e21_V_per_m2": -1.93, "asymmetry": 0.24, "isotope": "33S", "quadrupole_coupling_size_MHz": 3.24, "highest_NQR_line_MHz": 1.63}, "S2": {"Vzz_1e21_V_per_m2": -1.8, "asymmetry": 0.02, "isotope": "33S", "quadrupole_coupling_size_MHz": 3.02, "highest_NQR_line_MHz": 1.51}, "Cl1": {"Vzz_1e21_V_per_m2": 36.6, "asymmetry": 0.17, "Vzz_axis": "towards a neighbouring C", "isotope": "35Cl", "quadrupole_coupling_size_MHz": 72.3, "highest_NQR_line_MHz": 36.3}, "Cl2": {"Vzz_1e21_V_per_m2": 36.6, "asymmetry": 0.18, "Vzz_axis": "towards a neighbouring C", "isotope": "35Cl", "quadrupole_coupling_size_MHz": 72.4, "highest_NQR_line_MHz": 36.4}, "Cl3": {"Vzz_1e21_V_per_m2": 36.5, "asymmetry": 0.18, "Vzz_axis": "towards a neighbouring C", "isotope": "35Cl", "quadrupole_coupling_size_MHz": 72.0, "highest_NQR_line_MHz": 36.2}, "Cl4": {"Vzz_1e21_V_per_m2": 36.2, "asymmetry": 0.13, "Vzz_axis": "towards a neighbouring C", "isotope": "35Cl", "quadrupole_coupling_size_MHz": 71.4, "highest_NQR_line_MHz": 35.8}, "Cl5": {"Vzz_1e21_V_per_m2": 35.9, "asymmetry": 0.13, "Vzz_axis": "towards a neighbouring C", "isotope": "35Cl", "quadrupole_coupling_size_MHz": 70.9, "highest_NQR_line_MHz": 35.5}, "Cl6": {"Vzz_1e21_V_per_m2": 36.9, "asymmetry": 0.15, "Vzz_axis": "towards a neighbouring C", "isotope": "35Cl", "quadrupole_coupling_size_MHz": 72.9, "highest_NQR_line_MHz": 36.6}, "F1": {"Vzz_1e21_V_per_m2": 29.7, "asymmetry": 0.03}, "F2": {"Vzz_1e21_V_per_m2": 29.7, "asymmetry": 0.01}}}, "ground_state": {"method": "r²SCAN+rVV10", "program": "dft", "energy_above_hull_meV_per_atom": 248, "magnetic_order": "none"}, "notes_on_the_results": {"notes": ["By Löwdin's projections, Cl1's p orbital along the axis of Vzz holds 1.25 electrons, and the two across it 1.93 each on average; Cl2's p orbital along the axis of Vzz holds 1.25 electrons, and the two across it 1.93 each on average; Cl6's p orbital along the axis of Vzz holds 1.26 electrons, and the two across it 1.93 each on average. These counts move charge from anions to cations, so they compare only between sites with like neighbours, and to about 0.03 electron. In our tests such counts followed large changes of a gradient, but not always those of about 10%.", "Where the asymmetry is near 1, Vzz's sign and axis say little."]}, "run_times": {"this_property": ["r²SCAN+rVV10 single point with electric field gradients (72 atoms, 60 k-points): 44 s on 16 vCPUs (AMD EPYC).", "r²SCAN+rVV10 single point (72 atoms, 60 k-points): 69 s on 16 vCPUs (AMD EPYC).", "Together these used 30 vCPU-minutes."]}}